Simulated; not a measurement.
{"formula": "BaAu4Bi4", "space_group": "P4_2/nmc", "property": "relaxed structure and formation energy", "method": {"name": "r²SCAN+rVV10", "program": "dft"}, "notes": ["A learned potential took the relaxation's first steps, and DFT finished it. No distortion of lower symmetry was looked for, except any that an order of spins or orbitals brings, so the crystal may be unstable against one.", "The values with spin–orbit coupling rest on a further run, with no atom moved. All the others leave it out. In our tests on four compounds of Pb, formation energies lay 0.12 eV per atom below measured enthalpies on average without the coupling, and 0.03 below with it.", "The hull is built from a list of measured and predicted phases of these elements, in the same method. Most of those were relaxed by a learned potential and then loosely by DFT, which in a few left the potential's cell as it was.", "In our tests the cohesive energies of 22 transition metals missed by 0.4 eV per atom on average, and a compound carries its elements' errors in proportion.", "Without spin–orbit coupling, which lowers free atoms of Tl, Pb, Bi and Po, the cohesive energy is too high.", "The states at the Fermi level are averaged over about 0.1 eV.", "The formation energy is relative to bcc Ba, fcc Au and rhombohedral Bi.", "Our list of phases has no other structure of this formula, so none was compared."], "structure": {"origin_choice": 2, "cell": {"a": 7.224, "c": 9.604}, "sites": [["Ba", "2a", 0.75, 0.25, 0.75], ["Au", "8g", 0.25, 0.0589, 0.5973], ["Bi", "8g", 0.25, 0.0047, 0.894]], "relaxed_in": "r²SCAN+rVV10", "before_relaxation": {"source": "a calculated one from the Alexandria database", "space_group": "P4_2/nmc", "origin_choice": 2, "cell": {"a": 7.294, "c": 9.889}, "sites": [["Ba", "2a", 0.75, 0.25, 0.75], ["Au", "8g", 0.25, 0.0585, 0.5971], ["Bi", "8g", 0.25, 0.0048, 0.8921]]}}, "values": {"formation_energy_eV_per_atom": -0.257, "energy_above_hull_meV_per_atom": 61, "cohesive_energy_eV_per_atom": 3.33, "band_gap_eV": 0.0, "states_at_fermi_level_per_eV_per_atom": 0.46, "unenhanced_sommerfeld_coefficient_mJ_per_K2_per_mol_of_atoms": 1.09, "density_g_per_cm3": 11.67, "volume_Å3_per_atom": 27.85, "magnetic_order": "none", "formation_energy_with_spin_orbit_eV_per_atom": -0.215, "band_gap_with_spin_orbit_eV": 0.0, "states_at_fermi_level_with_spin_orbit_per_eV_per_atom": 0.47, "dimensions_of_bonding": 3, "is_polar": false, "nearest_neighbours_Å": {"Au–Au": 2.76, "Au–Bi": 2.88, "Ba–Bi": 3.88}, "neighbours": {"Ba": "12 Bi (4 at 3.88 and 8 at 4.25 Å) and 12 Au (4 at 4.01 and 8 at 4.14 Å)", "Au": "1 Au at 2.76 Å, 5 Bi (1 at 2.88, 2 at 2.89 and 2 at 2.98 Å) and 3 Ba (1 at 4.01 and 2 at 4.14 Å)", "Bi": "5 Au (1 at 2.88, 2 at 2.89 and 2 at 2.98 Å), 6 Bi at 3.54 to 4.15 Å and 3 Ba (1 at 3.88 and 2 at 4.25 Å) [1 more Au at 4.25 Å]"}, "lowest_mixture_of_other_formulas": [{"formula": "BaAu2Bi2", "space_group": "P2_1/m", "share_of_atoms": 0.556, "formation_energy_eV_per_atom": -0.57, "structure_is_by_analogy": true}, {"formula": "AuBi", "space_group": "P6_3/mmc", "share_of_atoms": 0.444, "formation_energy_eV_per_atom": -0.004, "structure_is_from": "Alexandria"}], "energy_above_that_mixture_meV_per_atom": 61}, "notes_on_the_results": {"notes": ["The relaxed crystal is itself among the listed phases, one from Alexandria.", "No lower state came from starting with parallel spins."], "on_the_method": {"known_error": "On compounds with a large volume per atom in our tests, it missed measured formation enthalpies by 0.06 eV per atom and volumes by 1.7% on average. Its competing phases and elements may have used any of our builds. Put on one zero, their energies agreed within 0.13 meV per atom in nine of ten, but about one magnetic run in fifty ended in another state."}}, "run_times": {"relaxation_and_ground_state": ["The learned potential PET-MAD, first guess at the structure, which DFT may not use (18 atoms): 14 s on 4 vCPUs (Intel Xeon).", "r²SCAN+rVV10 single point, 2 runs (18 atoms): 17 s (64 k-points, light settings) and 49 s (36 k-points, spin-polarised) on 4 vCPUs (Intel Xeon).", "r²SCAN+rVV10 single point, 3 runs (18 atoms): from 13 s (64 k-points, spin-polarised, light settings) to 28 s (245 k-points) on 16 vCPUs (Intel Xeon), summing to 56 s.", "r²SCAN+rVV10 relaxation, 2 runs (18 atoms): 19 s (72 k-points, 6 steps) and 38 s (245 k-points, 5 steps) on 16 vCPUs (Intel Xeon).", "r²SCAN+rVV10 single point with band energies (18 atoms, 96 k-points, bands at 94 k-points): 66 s on 16 vCPUs (Intel Xeon).", "r²SCAN+rVV10 single point with density of states (18 atoms, 32 k-points, 256-point k-mesh for the density of states): 13 s on 16 vCPUs (Intel Xeon).", "r²SCAN+rVV10+SOC single point with density of states (18 atoms, 32 k-points, 256-point k-mesh for the density of states): 42 s on 16 vCPUs (Intel Xeon).", "Together these used 68 vCPU-minutes."]}}